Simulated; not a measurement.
{"formula": "Pd2AgAu3In3", "space_group": "P-62m", "property": "Bader charges", "method": {"name": "r²SCAN, with Bader's analysis of the density", "program": "our DFT code", "known_error": "In our tests on over 100 crystals, our DFT code's and VASP's mean charges of an element differed by 0.01 e in the median, and by about 0.3 e at most, in perchlorates, where our DFT code's match a calculation with all the electrons."}, "notes": ["A Bader charge is not an oxidation state: in a salt it's usually smaller, and in an alloy it also counts how the atoms share the space.", "Our own script averages the atoms' charges, and gives any maximum of the density on a bond between two like atoms of a non-metal or metalloid to those atoms.", "Electrons between the atoms, as in an electride, count as an atom's unless the density has a maximum there.", "The values leave out spin–orbit coupling."], "values": {"mean_charges_e": {"Pd": -0.39, "Ag": 0.05, "Au": -0.48, "In": 0.72}, "mean_basin_volumes_Å3": {"Pd": 17.8, "Ag": 16.2, "Au": 20.4, "In": 16.7}}, "structure": {"cell": {"a": 7.9, "c": 3.021}, "sites": [["Pd", "2c", "1/3", "2/3", 0], ["Ag", "1b", 0, 0, 0.5], ["Au", "3f", 0.2974, 0, 0], ["In", "3g", 0.6234, 0, 0.5]], "relaxed_in": "r²SCAN", "starting_structure": "a calculated one from the Alexandria database"}, "ground_state": {"method": "r²SCAN", "program": "our DFT code", "energy_above_hull_meV_per_atom": 102, "magnetic_order": "none"}, "run_times": {"this_property": ["Our DFT code, r²SCAN single point with Bader charges (9 atoms, 784 k-points): 75 s on 4 vCPUs (Intel Xeon)."]}}